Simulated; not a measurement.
{"formula": "SrAl2Si2O8", "space_group": "P-3c1", "property": "relaxed structure and formation energy", "method": {"name": "r²SCAN", "program": "dft", "known_error": "On oxides and halides in our tests, it missed measured formation enthalpies by 0.07 eV per atom and volumes by 1% on average. Its competing phases and elements may have used any of our builds. Put on one zero, their energies agreed within 0.13 meV per atom in nine of ten, but about one magnetic run in fifty ended in another state."}, "notes": ["A learned potential took the relaxation's first steps, and DFT finished it. No distortion of lower symmetry was looked for, except any that an order of spins or orbitals brings, so the crystal may be unstable against one.", "The hull is built from a list of measured and predicted phases of these elements, in the same method. Most of those were relaxed by a learned potential and then loosely by DFT, which in a few left the potential's cell as it was.", "A label such as O1 counts that element's sites, in the structure's order.", "The formation energy is relative to fcc Sr (ferromagnetic in r²SCAN, unlike the real metal; the moments lower that metal by about 8 meV per Sr atom), fcc Al, diamond Si and O₂ molecules.", "The relaxed crystal is itself among the listed phases, one from the Materials Project.", "The gap in r²SCAN is typically 20 to 30% too narrow, by our tests."], "caution": "Some of these results are doubtful; see the notes after them.", "values": {"formation_energy_eV_per_atom": -3.261, "energy_above_hull_meV_per_atom": 8, "cohesive_energy_eV_per_atom": 6.42, "band_gap_eV": 5.43, "gap_is_direct": true, "least_direct_gap_eV": 5.43, "density_g_per_cm3": 3.04, "volume_Å3_per_atom": 13.68, "magnetic_order": "none", "dimensions_of_bonding": 3, "is_polar": false, "nearest_neighbours_Å": {"Si–O": 1.59, "Al–O": 1.7, "Sr–O": 2.6}, "neighbours": {"Sr": "6 O at 2.60 Å [SrO₆ octahedron; 6 more O at 3.46 Å]", "Al": "4 O (1 at 1.70 and 3 at 1.77 Å) [AlO₄ tetrahedron]", "Si": "4 O (1 at 1.59 and 3 at 1.64 Å) [SiO₄ tetrahedron]", "O1": "1 Si at 1.59 Å and 1 Al at 1.70 Å (Si–O–Al 180°)", "O2": "1 Si at 1.64 Å, 1 Al at 1.77 Å (Si–O–Al 124°) and 1 Sr at 2.60 Å"}, "shortest_distances_of_other_pairs_Å": {"Al–Si": 3.0, "Sr–Si": 3.67, "Sr–Al": 3.72}, "lowest_mixture_of_other_formulas": [{"formula": "Al2SiO5", "space_group": "P-1", "share_of_atoms": 0.615, "formation_energy_eV_per_atom": -3.207, "structure_is_from": "the Materials Project"}, {"formula": "SrSiO3", "space_group": "C2/c", "share_of_atoms": 0.385, "formation_energy_eV_per_atom": -3.271, "structure_is_from": "the Materials Project"}], "energy_above_that_mixture_meV_per_atom": -30}, "measured": ["Measured on SrAl2Si2O8 (triclinic, P-1): density 3.12 g/cm³.", "Measured on SrAl2Si2O8 (phase not stated): density 3.12 g/cm³ (specific gravity)."], "structure": {"cell": {"a": 5.195, "c": 15.22}, "sites": [["Sr", "2b", 0, 0, 0], ["Al", "4d", "1/3", "2/3", 0.1446], ["Si", "4d", "1/3", "2/3", 0.3606], ["O", "4d", "1/3", "2/3", 0.2565], ["O", "12g", 0.0124, 0.41, 0.3993]], "relaxed_in": "r²SCAN", "before_relaxation": {"source": "a calculated one from the Materials Project", "space_group": "P-3c1", "cell": {"a": 5.24, "c": 15.429}, "sites": [["Sr", "2b", 0, 0, 0], ["Al", "4d", "1/3", "2/3", 0.1458], ["Si", "4d", "1/3", "2/3", 0.3606], ["O", "4d", "1/3", "2/3", 0.2569], ["O", "12g", 0.0115, 0.4102, 0.399]]}}, "notes_on_the_results": {"notes": ["Through its 6 O, Sr shares corners with 6 Al and 6 Si. Through its 4 O, Al shares corners with 3 Sr and 4 Si. Through its 4 O, Si shares corners with 3 Sr and 4 Al.", "The crystal lies 8 meV per atom above another structure of this formula, one from OQMD in space group P2_1/c. That structure has a formation energy of −3.268 eV per atom and 13.4 Å³ per atom, and is listed with 52 atoms in its primitive cell. On its own mesh of k-points, that structure's gap is 5.6 eV in r²SCAN.", "Another structure of this formula, one from the Materials Project in space group C2/c, lies 1 meV per atom above the crystal, which counts as a tie, and has nearly the same volume.", "No moments survive from a start with parallel spins.", "The band gap is direct, at Γ."]}, "run_times": {"relaxation_and_ground_state": ["The learned potential PET-MAD, first guess at the structure, which DFT may not use (26 atoms): 17 s on 4 vCPUs (AMD EPYC).", "r²SCAN single point, 2 runs (26 atoms): 13 s (36 k-points, spin-polarised) and 14 s (144 k-points) on 4 vCPUs (Intel Xeon).", "r²SCAN relaxation (26 atoms, 36 k-points, 5 steps): 20 s on 4 vCPUs (Intel Xeon Platinum 8488C).", "r²SCAN single point with band energies (26 atoms, 36 k-points, bands at 48 k-points): 10 s on 16 vCPUs (AMD EPYC).", "r²SCAN single point with band energies (26 atoms, 36 k-points, bands at 4 k-points): 10 s on 4 vCPUs (AMD EPYC).", "Together these used 7.6 vCPU-minutes."]}}